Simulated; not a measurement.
{"formula": "PbMgMn2F8", "space_group": "Cmmm", "property": "band gap", "method": {"name": "HSE06, without phonons or spin–orbit coupling, but for the values that name the coupling", "program": "dft", "known_error": "In our tests on 44 magnetic insulators of 3d metals, HSE06 missed the measured gap, mostly an edge of absorption, by 0.7 eV on average, and was usually too wide."}, "notes": ["HSE06's band edges were sought on its k-mesh, at points where the ground state's bands lie at or near their edges, and where its own levels pointed to a narrower gap. So a place that symmetry doesn't fix is usually taken from those bands, and is only rough.", "Excitations within a partly filled d shell can absorb light far below this gap.", "That is with the moments along c, and is only an estimate, since a magnet's band edges may be other states in the two methods.", "Coordinates of k are in the reciprocal axes of the conventional cell.", "The remaining notes are on the crystal's structure and ground state.", "r²SCAN+U can choose the wrong magnetic order, or give one to a crystal that really has none."], "values": {"band_gap_eV": 5.08, "gap_type": "indirect", "valence_top_at": "near k = (0.55, 0.02, 0.5)", "conduction_bottom_at": "zone-boundary point k = (0.5, 0.5, 0)", "least_direct_gap_eV": 5.15, "least_direct_gap_at": "zone-boundary point k = (0.5, 0.5, 0)", "band_gap_with_spin_orbit_eV": 4.76, "sizes_of_the_largest_moments_within_atomic_spheres_μB": {"Mn": 4.25}}, "structure": {"cell": {"a": 6.919, "b": 7.141, "c": 6.847}, "sites": [["Pb", "2a", 0, 0, 0], ["Mg", "2d", 0, 0, 0.5], ["Mn", "4l", 0, 0.5, 0.2678], ["F", "4i", 0, 0.3311, 0], ["F", "4j", 0, 0.2919, 0.5], ["F", "8o", 0.2, 0, 0.2925]], "relaxed_in": "r²SCAN+U (U = 1.7 eV on Mn)", "starting_structure": "a calculated one from the Alexandria database"}, "ground_state": {"method": "r²SCAN+U", "program": "dft", "energy_above_hull_meV_per_atom": 60, "band_gap_eV": 4.01, "band_gap_with_spin_orbit_eV": 3.69, "magnetic_order": "antiferromagnetic"}, "notes_on_the_results": {"notes": ["The gap with spin–orbit coupling is HSE06's, less the 0.32 eV that the coupling takes from the gap in r²SCAN+U on this structure."]}, "run_times": {"this_property": ["HSE06 single point with band energies (12 atoms, 32 k-points, bands at 1 k-point, spin-polarised): 35 s on 16 vCPUs (Intel Xeon)."]}}